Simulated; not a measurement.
{"formula": "BaIr2GaB", "space_group": "I4mm", "property": "optical response and colour of a metal", "method": {"name": "r²SCAN", "program": "dft", "known_error": "In our tests on 21 metals, its reflectance near 633 nm missed the measured one by 4 percentage points in the median, but by 19 to 28 in copper, TiN and AuAl₂, and in an earlier test by 38 in VN."}, "notes": ["The spectrum is that of independent particles, without local fields or spin–orbit coupling. The free electrons' damping isn't calculated, but taken as 0.1 eV. The transitions between bands are smeared by 0.1 eV, and their lifetimes, which would smooth peaks and dips, are left out.", "A reflectance is a flat surface's at normal incidence, and the colour is that of its mirror reflection in daylight. They and ε are means over polarisations. The film is free-standing and has that mean ε, and the sunlight is AM1.5G. The sphere is far smaller than the wavelength, and a value for a range is a mean over photon energy. The dip is the lowest clear local minimum from 390 to 750 nm, and its place is only rough.", "The lowest plasmon is taken as the first energy at which ε₁ rises through zero with an ε₂ under 2, or under 5 if that zero is sharp. The strongest peak of energy loss can lie far higher. Over 8 eV ε₁ often grazes zero, so the plasmon can be many eV wide, and another zero could have counted. Its energy hasn't been tested against measurement."], "values": {"unscreened_plasma_energy_of_free_electrons_eV": 1.69, "least_unscreened_plasma_energy_over_polarisations_eV": 1.36, "polarisation_of_plasmon_and_onset": "across c", "lowest_plasmon_eV": 12.41, "interband_onset_eV": null, "reflectance_percent": {"450 nm": 37, "550 nm": 39, "633 nm": 41, "650 nm": 41}, "permittivity_at_633_nm": {"ε1": 5.6, "ε2": 13}, "dip_in_reflectance": {"wavelength_nm": 470, "reflectance_percent": 34}, "interband_ε2": {"0.5 eV": 6.7, "0.75 eV": 8.3, "1 eV": 13, "1.25 eV": 23, "1.5 eV": 25, "2 eV": 13, "3 eV": 16, "5 eV": 5.6}, "colour_CIELAB": {"L*": 69, "a*": 3, "b*": 2, "C*": 3}, "sunlight_absorbed_by_an_opaque_piece_percent": 56, "daylight_through_a_10_nm_film_percent": 36, "width_of_hyperbolic_range_eV": 0.0, "absorption_of_a_small_sphere_in_water_um2_per_um3": {"400 to 700 nm": 12, "700 to 1350 nm": 4.6}, "mean_interband_ε2_from_800_to_2500_nm": 17}, "structure": {"cell": {"a": 4.082, "c": 11.988}, "sites": [["Ba", "2a", 0, 0, 0], ["Ir", "4b", 0, 0.5, 0.2221], ["Ga", "2a", 0, 0, 0.3389], ["B", "2a", 0, 0, 0.6812]], "relaxed_in": "r²SCAN", "starting_structure": "a calculated one from the Open Quantum Materials Database"}, "ground_state": {"method": "r²SCAN", "program": "dft", "energy_above_hull_meV_per_atom": 28, "magnetic_order": "none"}, "notes_on_the_results": {"notes": ["The free electrons' plasma energy is 1.69 eV (1.8 across c and 1.4 along c). The plasmon is given for light polarised across c, where the crystal conducts best. That polarisation's ε₁ first rises through zero at 0.34 eV, but with an ε₂ of 19 that is too damped to count as a plasmon. The lowest zero that is sharp, or has little loss, is the plasmon at 12.41 eV.", "Up to 8 eV, the mean ε₂ of the transitions between bands has local peaks of 34 at 1.4 eV, 16 at 3.0 eV and 6.7 at 6.2 eV. For light polarised across c, the ε₂ of the transitions between bands is already over 1 at 0.3 eV, the lowest energy that is looked at, so no onset is given. A clear window, in which it stays under 1 just above the plasmon, is looked for only where the plasmon lies under 5 eV.", "At 633 nm, by axis, ε is 5.5 + 16i across c and 5.8 + 8.6i along c. Depending on the polarisation, it reflects 45% across c and 33% along c, a contrast of 12 points.", "Between 0.5 and 5 eV, a small sphere of it in water absorbs with its most prominent peak at 2.48 eV, where its cross-section for each volume is 14 μm² per μm³ and ε is 4.8 + 12i for the polarisation that absorbs most. By 5 eV that cross-section has risen further, to 68. The sphere's plasmon needs ε₁ near −3.5 and a small ε₂.", "From 4.65 eV to 5.19 eV, ε₁ is negative for one polarisation and positive for another, and that is the widest of several such stretches. But to count as hyperbolic it has to be larger in size than ε₂ in both, and no such range is 0.05 eV wide. Within that stretch it comes nearest at 5.09 eV, where ε is 0.73 + 5.0i across c and −0.82 + 5.4i along c."]}, "run_times": {"this_property": ["r²SCAN single point with independent-particle optics (5 atoms, 576 k-points, 76 bands, k·p interpolation between the k-points): 38 s on 4 vCPUs (AMD EPYC)."]}}